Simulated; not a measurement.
{"formula": "Ba4PdPtCl2", "space_group": "P2/m", "property": "Bader charges", "method": {"name": "r²SCAN+rVV10, with Bader's analysis of the density", "program": "our DFT code", "known_error": "In our tests on over 100 crystals, our DFT code's and VASP's mean charges of an element differed by 0.01 e in the median, and by about 0.3 e at most, in perchlorates, where our DFT code's match a calculation with all the electrons."}, "notes": ["A Bader charge is not an oxidation state: in a salt it's usually smaller, and in an alloy it also counts how the atoms share the space.", "Our own script averages the atoms' charges, and gives any maximum of the density on a bond between two like atoms of a non-metal or metalloid to those atoms.", "Electrons between the atoms, as in an electride, count as an atom's unless the density has a maximum there.", "The values leave out spin–orbit coupling."], "values": {"mean_charges_e": {"Ba": 1.26, "Pd": -1.53, "Pt": -1.7, "Cl": -0.9}, "mean_basin_volumes_Å3": {"Ba": 29.7, "Pd": 39.4, "Pt": 40.6, "Cl": 35.8}}, "structure": {"cell": {"a": 7.709, "b": 4.446, "c": 8.294, "beta": 107.93}, "sites": [["Ba", "2m", 0.2611, 0, 0.7745], ["Ba", "2n", 0.2447, 0.5, 0.2258], ["Pd", "1a", 0, 0, 0], ["Pt", "1e", 0.5, 0.5, 0], ["Cl", "1f", 0, 0.5, 0.5], ["Cl", "1g", 0.5, 0, 0.5]], "relaxed_in": "r²SCAN+rVV10", "starting_structure": "a calculated one from the Alexandria database"}, "ground_state": {"method": "r²SCAN+rVV10", "program": "our DFT code", "energy_above_hull_meV_per_atom": 28, "magnetic_order": "none"}, "run_times": {"this_property": ["Our DFT code, r²SCAN+rVV10 single point with Bader charges (8 atoms, 336 k-points): 22 s on 16 vCPUs (Intel Xeon)."]}}